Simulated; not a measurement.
{"formula": "Cu2O", "space_group": "Pn-3m", "property": "core-level binding energy in X-ray photoemission", "of": {"line": "Cu 2p3/2"}, "method": {"name": "HSE06 without the valence electrons' spin–orbit coupling, with a core electron taken out of one atom in a supercell of 48 atoms, and the valence electrons relaxed (ΔSCF)", "program": "dft", "known_error": "In our tests without moments, this calculation in HSE06 put 15 measured lines of elements past Ti too low by 0.4 to 2.8 eV, so only differences between one element's crystals should be set against measurements."}, "notes": ["The hole leaves the supercell charged. The DFT code adds 0.29 eV for its periodic images, with the electrons' permittivity of 8.3 that it gives in r²SCAN.", "Counted from the valence band's top, an energy tells as much of that top as of the atom's charge, and a spectrum that is counted from the Fermi level would lie higher.", "The energies are the calculation's own, with no measured line to set their scale. In the supercell, the DFT code's search for a lower state of the electrons was off. Satellites, vibrations and surfaces are left out.", "The remaining notes are on the crystal's structure and ground state.", "r²SCAN binds monovalent Cu in oxides too weakly against divalent Cu and the metal, by about 0.1 eV for each Cu atom in our test against measurement. So it makes Cu₂O unstable against CuO and Cu, though the real one is stable.", "r²SCAN puts Cu's and Ag's filled d levels too high, so such a compound's gap is typically 0.8 to 1.5 eV too narrow, and can close."], "values": {"binding_energy_from_the_valence_band_top_eV": 929.76, "counted_from": "the valence band's top"}, "structure": {"origin_choice": 2, "cell": {"a": 4.246}, "sites": [["Cu", "4b", 0, 0, 0], ["O", "2a", 0.25, 0.25, 0.25]], "relaxed_in": "r²SCAN", "starting_structure": "a measured one from the Crystallography Open Database"}, "ground_state": {"method": "r²SCAN", "program": "dft", "energy_above_hull_meV_per_atom": 27, "magnetic_order": "none"}, "notes_on_the_results": {"notes": ["The same calculation in plain r²SCAN gives 935.78 eV. Part of that difference is the core's own, and alike in all of the element's crystals."]}, "run_times": {"this_property": ["HSE06 single point (6 atoms, 6×6×6 k-mesh): 11 s on 16 vCPUs (AMD EPYC).", "r²SCAN DFPT permittivity and Born charges with their ground state (6 atoms, 500 k-points, 500-point k-mesh for the density and further k-points of its own for the field's response): 26 s on 4 vCPUs (AMD EPYC).", "pydefect, image-charge correction: 1 s on 4 vCPUs (Intel Xeon).", "HSE06 ΔSCF core-level binding energy from a ground state and a spin-polarised core-hole run (48 atoms, 3×3×3 k-mesh): 64 min on 16 vCPUs (AMD EPYC).", "r²SCAN single point (6 atoms, 6×6×6 k-mesh): 8 s on 4 vCPUs (Intel Xeon).", "r²SCAN ΔSCF core-level binding energy from a ground state and a spin-polarised core-hole run (48 atoms, 3×3×3 k-mesh): 32 s on 16 vCPUs (AMD EPYC).", "Together these used 17 vCPU-hours."]}}